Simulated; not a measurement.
{"formula": "RbNaVI6", "space_group": "P312", "property": "orbital make-up of the electronic states", "method": {"name": "r²SCAN+U+rVV10 (U = 1 eV on V), with Löwdin's projections of the states", "program": "our DFT code", "known_error": "In our tests on eleven compounds of Cr to Ni, VASP's U, which acts on other orbitals than our DFT code's, gave the d states 1 to 9 points more of the valence edge, in one made the lowest empty state another band's, and moved the d states' centre up by up to 0.4 eV and the anion's p down by up to 0.6 in the five where those were compared, while another choice of orbitals often changes a share by 10 to 60% of itself."}, "notes": ["Our DFT code projects the states on free atoms' orbitals, made orthogonal by Löwdin's method, and our own script averages over energy, so counts and shares are approximate.", "A shell's centre is the mean energy of the middle 80% of its filled states, over all its element's atoms, and its marks are the means around their 10% and 90% points. Its count includes its share of the bonds, so a formally empty shell has one too.", "Energies are from the valence-band top, and states are counted down to −17 eV. A shell may have gaps between its marks, so its centre is a mean and needn't be a level. Weight in a distant band can pull a mark far out, and the centre too.", "The U lowers the filled states of the shell that it acts on and raises the empty ones, so these figures depend on its size.", "The shares of the highest filled and the lowest empty state are means over any states that are degenerate with them. Those within 0.3 eV can differ, since a flatter band nearby can outweigh that state.", "The rest of the states lies in shells that aren't named, such as most elements' outer s, or in no orbital, as between the atoms. Most metals' empty p shells aren't projected on, so their neighbours' counts and shares take in part of that weight.", "These states are calculated without spin–orbit coupling, which would split I 5p and Rb 4p, and could mix or swap the make-up of the band edges.", "The remaining notes are on the crystal's structure and ground state.", "The ground state's band edges weren't searched for again with spin–orbit coupling, so its gap with that may be too wide. The ground state's two gaps alone don't show whether spin–orbit coupling has inverted the bands.", "In our tests on five chlorides and bromides, the gap in r²SCAN with a U was up to 1.5 eV too narrow.", "With spin–orbit coupling a gap in r²SCAN+U+rVV10 is usually too narrow, unless the bands are inverted, so it needn't be nearer the real one than the gap without.", "r²SCAN+U+rVV10 can choose the wrong magnetic order, or give one to a crystal that really has none."], "caution": "The crystal's structure or ground state is in some doubt; see the notes after the results.", "structure": {"cell": {"a": 7.772, "c": 7.269}, "sites": [["Rb", "1a", 0, 0, 0], ["Na", "1d", "1/3", "2/3", 0.5], ["V", "1f", "2/3", "1/3", 0.5], ["I", "6l", 0.3956, 0.0366, 0.7221]], "relaxed_in": "r²SCAN+U+rVV10 (U = 1 eV on V)", "starting_structure": "a calculated one from the Alexandria database"}, "values": {"filled_shells": {"Rb 4p": {"electrons_per_atom": 6.0, "centre_eV": -9.98, "lower_mark_eV": -10.1, "upper_mark_eV": -9.9}, "V 3d": {"electrons_per_atom": 3.5, "centre_eV": -2.1, "lower_mark_eV": -3.3, "upper_mark_eV": -0.6}, "I 5p": {"electrons_per_atom": 5.4, "centre_eV": -1.32, "lower_mark_eV": -2.7, "upper_mark_eV": -0.1}}, "shares_within_0.3_eV_of_the_valence_band_top_percent": {"I 5p": 97, "V 3d": 2, "the rest": 1}, "shares_within_0.3_eV_of_the_conduction_band_bottom_percent": {"V 3d": 66, "I 5p": 32, "the rest": 1}, "shares_of_the_highest_filled_state_percent": {"I 5p": 99, "V 3d": 1, "the rest": 1}, "shares_of_the_lowest_empty_state_percent": {"V 3d": 69, "I 5p": 29, "the rest": 2}}, "ground_state": {"method": "r²SCAN+U+rVV10", "program": "our DFT code", "energy_above_hull_meV_per_atom": 165, "magnetic_order": "antiferromagnetic"}, "notes_on_the_results": {"notes": ["The highest energy at which Rb 4p holds most of the states is −9.91 eV, and the next band begins 6.25 eV above that.", "The remaining notes are on the crystal's structure and ground state.", "The electrons with a U may settle in several states, and this is the lowest that a search found in this cell."]}, "run_times": {"this_property": ["Our DFT code, r²SCAN+U+rVV10 single point with density of states (18 atoms, 75 k-points, 324-point k-mesh for the density of states, spin-polarised): 2.9 min on 16 vCPUs (Intel Xeon)."]}}